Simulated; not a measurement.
{"formula": "Ti2NiRh2CuAl2", "space_group": "P-4m2", "property": "electric field gradients and quadrupole couplings", "method": {"name": "r²SCAN", "program": "our DFT code", "known_error": "In our tests on 74 crystals, none a known magnet or with a U, 83 quadrupole couplings lay typically 10% from the measured ones, but small ones can be far off, and in four salts with nearly degenerate d orbitals Fe's Mössbauer splittings were mostly 1.6 to 3 times too large."}, "notes": ["The gradients are for atoms at rest. Vzz is the tensor's principal value of largest size. A coupling is the size of eQVzz/h, for the isotope's tabulated quadrupole moment Q (Stone, IAEA, INDC(NDS)-0833, 2021). A site's number counts its element's sites in the structure's order.", "The gradient at Ni is less sure than the known error says. In our repeats of gradients over 0.3 × 10²¹ V/m² that passed our other checks, our DFT code's and VASP's sizes differed by over a quarter at 17 of 48 sites of Ni and 12 of 44 of Ir, against 4% of all others."], "caution": "Some of these results are doubtful; see the notes after them.", "values": {"sites": {"Ti": {"Vzz_1e21_V_per_m2": -0.2, "asymmetry": 0.95, "isotope": "49Ti", "quadrupole_coupling_size_MHz": 1.22, "highest_NQR_line_MHz": 0.236}, "Ni": {"Vzz_1e21_V_per_m2": -0.19, "asymmetry": 0.1, "isotope": "61Ni", "quadrupole_coupling_size_MHz": 0.737, "highest_NQR_line_MHz": 0.369}, "Rh1": {"Vzz_1e21_V_per_m2": -1.08, "asymmetry": 0.3}, "Rh2": {"Vzz_1e21_V_per_m2": 0.59, "asymmetry": 0.13}, "Cu": {"Vzz_1e21_V_per_m2": -0.12, "asymmetry": 0.57, "Vzz_axis": "along c", "isotope": "63Cu", "quadrupole_coupling_size_MHz": 0.632, "highest_NQR_line_MHz": 0.332}, "Al": {"Vzz_1e21_V_per_m2": 0.18, "asymmetry": 0.96, "isotope": "27Al", "quadrupole_coupling_size_MHz": 0.636, "highest_NQR_line_MHz": 0.169}}}, "structure": {"cell": {"a": 4.251, "c": 6.027}, "sites": [["Ti", "2g", 0, 0.5, 0.2469], ["Ni", "1a", 0, 0, 0], ["Rh", "1b", 0.5, 0.5, 0], ["Rh", "1d", 0, 0, 0.5], ["Cu", "1c", 0.5, 0.5, 0.5], ["Al", "2g", 0, 0.5, 0.7506]], "relaxed_in": "r²SCAN", "starting_structure": "a calculated one from the Open Quantum Materials Database"}, "ground_state": {"method": "r²SCAN", "program": "our DFT code", "energy_above_hull_meV_per_atom": 45, "magnetic_order": "antiferromagnetic"}, "notes_on_the_results": {"notes": ["At Cu, a coarser mesh of k-points changes the gradient by 18%.", "By Löwdin's projections, Cu's d orbitals hold 9.69 electrons, and dxy + dx²−y² − (dxz + dyz)/2 − dz² is 0.00, with z along the axis of Vzz. These counts move charge from anions to cations, so they compare only between sites with like neighbours, and to about 0.03 electron. A positive imbalance makes Vzz more positive, but uneven p orbitals, which aren't counted, often outweigh it.", "At Ti, Ni, Rh1, Rh2 and Al, a coarser mesh of k-points may change the gradient by up to a quarter, or by 0.04 × 10²¹ V/m² where it is small.", "The gradients are those of the magnetic state, whose order, uneven filling of the orbitals or slight distortion can give a site a gradient or an asymmetry that the structure's symmetry forbids. Where it makes a site's atoms differ, the largest is given. Vzz runs from −0.20 to −0.19 at Ti and from +0.14 to +0.18 at Al. An NQR line leaves out the hyperfine field of that order, which would split it.", "Where the asymmetry is near 1, Vzz's sign and axis say little.", "The remaining notes are on the crystal's structure and ground state.", "Only some starts reach its moments, and DFT often gives such a metal moments that the real one lacks, so this one's may not be real."]}, "run_times": {"this_property": ["Our DFT code, r²SCAN single point with electric field gradients, 2 runs (16 atoms, spin-polarised): 52 s (384 k-points) and 90 s (864 k-points) on 16 vCPUs (AMD EPYC).", "Our DFT code, r²SCAN single point (16 atoms, 384 k-points, spin-polarised): 67 s on 16 vCPUs (AMD EPYC).", "Together these used 56 vCPU-minutes."]}}